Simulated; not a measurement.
{"formula": "MgMnGe2O6", "space_group": "C2/c", "property": "effective masses", "method": {"name": "r²SCAN+U without spin–orbit coupling or phonons, as the bare bands' conductivity masses, averaged over each edge's carriers at 300 K", "program": "The DFT code and BoltzTraP2 26.3.1"}, "notes": ["A carrier's mass is the harmonic mean over directions.", "The distance to the next band is the least at one k-point, among the states within 0.1 eV of the edge.", "The moments are held in their order, which a real crystal may have lost at 300 K. Another order, even of nearly the same energy, can halve or double a heavy mass.", "Values are capped at 50 mₑ. A heavier mass is only rough, and the interpolation's noise can make it far too light.", "These masses can depend strongly on the U, and with the same U two codes differed by a quarter in one of our tests. Real carriers in such a crystal may hop as small polarons, which are left out.", "Coordinates of k are in the reciprocal axes of the conventional cell.", "The remaining notes are on the crystal's structure and ground state.", "In our tests on oxides of divalent Mn or Ni, the gap in r²SCAN with a U was mostly too narrow, by up to 1.8 eV.", "r²SCAN+U can choose the wrong magnetic order, or give one to a crystal that really has none."], "caution": "Some of these results are doubtful; see the notes after them.", "values": {"electron_mass_mₑ": 0.38, "electron_masses_by_direction_mₑ": {"at 6° from c": 0.35, "at 6° from the normal to the bc plane": 0.38, "along b": 0.4}, "electron_density_of_states_mass_mₑ": 0.37, "effective_density_of_conduction_states_at_300_K_per_cm3": 5.7e+18, "conduction_bottom_at": "Γ", "distance_to_the_next_conduction_band_of_its_spin_eV": 2.1, "hole_mass_mₑ": 4.4, "hole_masses_by_direction_mₑ": {"along b": 2.2, "along a": 4.7, "normal to the ab plane": "over 50"}, "hole_density_of_states_mass_mₑ": 7.2, "effective_density_of_valence_states_at_300_K_per_cm3": 4.9e+20, "valence_top_at": "zone-boundary point k = (1, 0, 0)", "distance_to_the_next_valence_band_of_its_spin_eV": 0.03}, "structure": {"cell": {"a": 9.729, "b": 9.165, "c": 5.192, "beta": 100.08}, "sites": [["Mg", "4e", 0, 0.2272, 0.25], ["Mn", "4e", 0, 0.593, 0.25], ["Ge", "8f", 0.1977, 0.0935, 0.786], ["O", "8f", 0.1147, 0.2358, 0.6115], ["O", "8f", 0.1206, 0.4024, 0.1429], ["O", "8f", 0.1407, 0.0688, 0.0974]], "relaxed_in": "r²SCAN+U (U = 1.7 eV on Mn)", "starting_structure": "a calculated one from the Materials Project"}, "ground_state": {"method": "r²SCAN+U", "program": "dft", "energy_above_hull_meV_per_atom": 16, "magnetic_order": "antiferromagnetic"}, "notes_on_the_results": {"notes": ["Holes, whose edge lies at the zone-boundary point k = (1, 0, 0): 2.16 mₑ along b, 4.72 along a and 250 normal to the ab plane, with a harmonic mean of 4.42. Their density-of-states mass, with all bands and valleys, is 7.25 mₑ. At the edge's own wavevector, the next band of its spin lies 0.13 eV lower. Among the states within 0.1 eV of the edge, that vertical distance falls to about 0.03 eV.", "The remaining notes are on the crystal's structure and ground state.", "The crystal lies 16 meV per atom above another structure of this formula, one built by analogy with a form of CaMgGe₂O₆, in space group C2/c too but with its atoms arranged differently."], "on_the_method": {"known_error": "We have no test on magnets or on bands as narrow as its holes', whose masses depend strongly on the functional and the U, and whose real carriers often hop as small polarons."}}, "run_times": {"this_property": ["r²SCAN+U single point with band energies, 6 runs (20 atoms, 196 k-points, spin-polarised): from 29 s (bands at 1 k-point) to 2.1 min (bands at 320 k-points) on 16 vCPUs (AMD EPYC), summing to 7.5 min.", "BoltzTraP2, band interpolation and Boltzmann transport (20 atoms, 6 bands, 542 irreducible k-points): 8 s on 4 vCPUs (AMD EPYC).", "Together these used 2.0 vCPU-hours."]}}